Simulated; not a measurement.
{"formula": "ZrVO4F", "space_group": "C2/m", "property": "dielectric response", "method": {"name": "r²SCAN perturbation theory, at 0 K", "program": "dft", "known_error": "In our tests against measurements, in r²SCAN, electronic permittivities under 5, in transition metals' compounds, were typically 10% off (4 crystals), and static ones under 20 were 4% off (85, mostly measured at room temperature)."}, "notes": ["The indices and the reflectance, at normal incidence, hold well below the gap and above the vibrations, and the polarisability is by Clausius and Mossotti's relation. A single permittivity is a mean over directions, and the single index and the reflectance follow from the mean electronic permittivity. The principal indices are listed lowest first, and the birefringence is their spread.", "Tensors have x along a and y in the plane of a and b, and a Born tensor is that of the atom at its site's listed position, with a row for each direction of the field. An element's sites are numbered in the structure's order.", "The listed frequencies are harmonic, at Γ and transverse, with each degenerate set given once. Stability away from Γ wasn't calculated.", "The remaining notes are on the crystal's structure and ground state.", "In our tests on thirteen oxides of pentavalent V, the gap in r²SCAN was from 13% narrower than the measured one to 30% wider, and more often wider."], "caution": "Some of these results are doubtful; see the notes after them.", "values": {"static_permittivity": 15.0, "electronic_permittivity": 4.14, "ionic_permittivity": 10.8, "refractive_index": 2.04, "principal_refractive_indices": [1.991, 2.018, 2.096], "birefringence": 0.105, "reflectance_below_the_gap": 0.116, "electronic_polarisability_Å3_per_formula_unit": 11.5, "static_permittivity_tensor": [[16.3, 0, -0.1], [0, 12.7, 0], [-0.1, 0, 15.9]], "electronic_permittivity_tensor": [[4.12, 0, -0.11], [0, 3.96, 0], [-0.11, 0, 4.35]], "born_charges_e": [{"site": "Zr", "mean": 6.27, "tensor": [[6.33, 0, 0.68], [0, 6.21, 0], [0.09, 0, 6.26]]}, {"site": "V", "mean": 4.36, "tensor": [[4.54, 0, -0.57], [0, 3.71, 0], [-0.04, 0, 4.82]]}, {"site": "O1", "mean": -2.14, "tensor": [[-0.74, 0, 0.03], [0, -0.75, 0], [-0.25, 0, -4.93]]}, {"site": "O2", "mean": -2.21, "tensor": [[-4.81, 0, -1.25], [0, -0.7, 0], [-0.83, 0, -1.12]]}, {"site": "O3", "mean": -2.42, "tensor": [[-1.58, 1.2, 0.86], [0.9, -3.84, -1.08], [0.93, -0.57, -1.84]]}, {"site": "F", "mean": -1.44, "tensor": [[-2.17, 0, -0.62], [0, -0.8, 0], [-0.83, 0, -1.35]]}], "infrared_active_frequencies_cm-1": [74, 183, 190, 216, 234, 250, 261, 300, 309, 325, 357, 396, 416, 486, 709, 783, 931, 952], "permittivity_that_each_adds": [0.01, 0.35, 2.19, 3.09, 1.28, 0.22, 0.5, 0.33, 0.28, 0.13, 0.01, 0.04, 0.46, 0.21, 0.75, 0.56, 0.26, 0.14], "other_optical_frequencies_cm-1": [84, 104, 137, 137, 160, 188, 191, 256, 289, 309, 313, 325, 347, 408, 408, 452, 488, 802, 816, 861, 967], "highest_polar_longitudinal_frequency_cm-1": 1070}, "structure": {"cell": {"a": 9.01, "b": 6.784, "c": 6.507, "beta": 108.56}, "sites": [["Zr", "4i", 0.2148, 0, 0.1036], ["V", "4i", 0.3476, 0, 0.71], ["O", "4i", 0.252, 0, 0.4448], ["O", "4i", 0.4578, 0, 0.2356], ["O", "8j", 0.2061, 0.3087, 0.1509], ["F", "4i", 0.0165, 0, 0.8296]], "relaxed_in": "r²SCAN", "starting_structure": "a calculated one from the Alexandria database"}, "ground_state": {"method": "r²SCAN", "program": "dft", "energy_above_hull_meV_per_atom": 0, "magnetic_order": "none"}, "notes_on_the_results": {"notes": ["The k-mesh may be coarse for the vibrations. It wasn't refined further, since a small error in their forces would change the static permittivity by under 4%.", "Of the 10.8 that the ions add to the mean permittivity, 3.09 comes from the vibration at 216 cm⁻¹ (kinetic energy 49% Zr, 34% O and 13% F), 2.19 from that at 190 cm⁻¹ (40% F, 31% O and 21% Zr) and 1.28 from that at 234 cm⁻¹ (46% O and 37% Zr). The lowest vibration that adds 0.1 or more is at 183 cm⁻¹ (49% F and 45% O), and adds 0.35. The polar vibrations' mean frequency, weighted by what each adds and taken over inverse squares, is 241 cm⁻¹.", "The lowest optical vibration's kinetic energy is 75% O and 21% F, and the highest one's 99% O.", "The structure's symmetry forbids piezoelectricity."]}, "run_times": {"this_property": ["r²SCAN DFPT Γ-point phonons, permittivity and Born charges with their ground state (14 atoms, 48 k-points, further k-points of its own for the field's response): 21 s on 16 vCPUs (AMD EPYC)."]}}